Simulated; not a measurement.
{"material": "amorphous HfAl₂O₅", "defect": "Si in place of O", "method": "These results are calculated by density functional theory, in the hybrid HSE06 unless a key names another functional. The film is modelled by 6 periodic cells, with no surface, which were chosen from 8 for a low energy and a wide gap. First the learned potential PET-MAD-S 1.6 quenched them from the melt at about 70 K/ps, with springs to keep hot anions from pairing. r²SCAN then aged each by keeping whichever of over 100 local disturbances lowered it, and r²SCAN+rVV10 relaxed it to zero stress. Plain r²SCAN then relaxed its atoms once more. Each site is a random O atom of a cell. The film only relaxes about the defect, and isn't melted or annealed with it, so an impurity that was there during growth may be bonded otherwise. Our plane-wave PAW DFT code relaxed each charge at fixed volume and spin, first in r²SCAN (500 eV) from distorted starts and from the neighbouring charges' structures, and then in HSE06 (450 eV) from the best of those, at the k-point (¼, ¼, ¼), with Γ too for the band edges. Spin–orbit coupling and zero-point motion are left out. Charged cells have Kumagai and Oba's correction, and vertical levels that of Gake et al., both in our own code, with the film's dielectric constants from perturbation theory in r²SCAN, at Γ in one to three of its cells.", "known_error": "In our tests, mostly on vacancies, H and main-group guests in oxides and nitrides, a site's thermodynamic level in HSE06 moved by 0.05 eV in VASP at the same structures (root mean square), by 0.2 in a cell four times as large, and by 0.2 with 60% more starts, which moved a mean of six sites by 0.1. Most hardly moved, and a few by 1 eV or more. Those starts moved HSE06's vertical levels by 0.4 eV, and formation energies in both HSE06 and r²SCAN by 0.2, apart from two sites in Si₃N₄. Where we compared them, HSE06's gaps of such cells lay from about 1.5 eV under measured ones (SiO₂ and AlN) to about 1 over (Nb₂O₅), so whether a level near an edge is in a real film's gap isn't settled.", "check_against_measurements": "In HSE06, eleven vertical levels in amorphous oxides were 0.9 eV from measured absorption, photoemission and detrapping energies (root mean square), which misses our bar of 0.6, though an absorption also has the attraction that these leave out. The error in a change was 1.2 eV, against 2.1 for predicting none. HSE06's thermodynamic levels in two silicate glasses failed against redox potentials in melts: under 80% of pairs were in order, and changes were worse than predicting none. A melt compensates each charge and these cells don't, and the errors follow the defect's charge, by about 1 eV for each unit.", "definitions": "A level is the Fermi level at which two relaxed charges are equal in energy, whatever barrier lies between them. A vertical level keeps the atoms of its first charge, and has no attraction between electron and hole. Each method's edges are its own highest filled and lowest empty levels of the same cell with nothing added. They can be tail states, and they and the film's own traps can lie on the miscoordinated atoms that a fast quench leaves. U is the level at which a charge gains an electron less that at which it loses one. It is given only at sites where every carrier is on or beside the defect, so its mean needn't be the difference of the mean levels. A carrier counts as spread if under about half of it lies in a sphere of 15 atoms' volume. So small a cell can't hold a shallow, hydrogen-like state. A state with no unpaired electron is spin-restricted. Each method has its own state of each charge, which is the lowest that it found, except that one with a spread carrier has to be 0.7 eV lower to count, and one with a carrier trapped elsewhere 0.5 eV. Charges that weren't tried can be lower, as the film itself can trap further carriers. A bond is any contact within 0.45 Å of the covalent radii's sum that no third atom bridges at over 80°. Formation energies have the Fermi level at the method's own valence edge, and exchange atoms with Si and O₂ molecules. They leave out what the glass itself gained, where undoing the defect shows a gain. An atom's spin or share is that in its Voronoi cell.", "charges_tried": ["+2", "+1", "0", "−1", "−2"], "site": "1 of 6", "place_angstrom": [1.08, 8.97, 11.05], "bonds_of_the_O_that_was_there_in_r2scan": "Hf at 2.10, Hf at 2.12, Hf at 2.17, Hf at 2.25 Å", "the_host_cells_atoms_by_number_of_bonds_in_r2scan": {"Al": {"4": 7, "5": 19, "6": 2}, "Hf": {"5": 1, "6": 4, "7": 8, "8": 1}, "O": {"2": 2, "3": 48, "4": 20}}, "structure_before_relaxing_made_from_the_r2scan_host": {"lattice_angstrom": [[10.701, 0.429, -0.087], [0.432, 10.55, 0.058], [-0.091, 0.06, 11.03]], "positions_angstrom": {"Al1": [8.18, 1.33, 3.96], "Al2": [1.84, 8.14, 5.42], "Al3": [6.03, 7.65, 1.26], "Al4": [7.5, 6.1, 3.25], "Al5": [4.05, 1.26, 1.24], "Al6": [1.04, 1.0, 4.58], "Al7": [5.02, 3.07, 10.17], "Al8": [5.67, 1.06, 7.17], "Al9": [3.54, 5.79, 11.49], "Al10": [9.41, 4.62, 0.32], "Al11": [4.93, 4.91, 3.36], "Al12": [7.87, 7.43, 9.69], "Al13": [9.04, 1.75, 6.68], "Al14": [6.92, 3.25, 7.72], "Al15": [5.75, 8.58, 8.24], "Al16": [3.57, 0.97, 8.9], "Al17": [7.53, 7.32, 6.59], "Al18": [1.52, 2.68, 6.97], "Al19": [4.56, 9.72, 5.93], "Al20": [3.55, 9.8, 3.42], "Al21": [8.38, 9.15, 2.15], "Al22": [6.75, 5.09, 10.49], "Al23": [5.56, 7.41, 4.66], "Al24": [1.27, 4.99, 5.55], "Al25": [7.17, 3.0, 2.05], "Al26": [10.53, 2.21, 2.16], "Al27": [9.54, 9.46, 4.95], "Al28": [5.02, 1.67, 4.08], "Hf29": [1.59, 10.29, 7.63], "Hf30": [3.28, 8.94, -0.15], "Hf31": [6.68, 10.73, 10.71], "Hf32": [8.6, 4.65, 5.59], "Hf33": [10.26, 10.85, 10.45], "Hf34": [10.01, 4.77, 8.39], "Hf35": [0.98, 8.99, 2.26], "Hf36": [10.34, 6.63, 2.71], "Hf37": [1.98, 3.88, 2.41], "Hf38": [4.54, 4.37, 6.23], "Hf39": [2.85, 7.07, 8.22], "Hf40": [10.35, 7.93, 7.48], "Hf41": [1.39, 2.87, 10.62], "Hf42": [0.49, 6.99, 10.68], "O43": [7.77, 4.12, 0.75], "O44": [2.21, -0.12, 9.38], "O45": [5.91, 6.91, 2.87], "O46": [2.28, 8.47, 3.8], "O47": [3.92, 5.57, 7.66], "O48": [8.78, 2.19, 2.43], "O49": [4.36, 7.45, 0.81], "O50": [1.09, 3.23, 8.57], "O51": [11.25, 6.41, 8.71], "O52": [6.91, 9.18, 9.52], "O53": [6.84, 9.27, 1.28], "O54": [7.34, 1.5, 7.35], "O55": [7.25, 6.62, 4.98], "O56": [9.96, 6.26, 0.68], "O57": [0.4, 1.39, 6.24], "O58": [4.9, 4.82, 10.82], "O59": [1.22, 8.4, 8.51], "O60": [2.63, 2.28, 1.32], "O61": [0.47, 9.01, 6.15], "O62": [5.11, 2.75, 7.21], "O63": [5.61, 2.14, 0.77], "O64": [2.95, 10.68, 4.95], "O65": [8.56, 2.8, 5.08], "O66": [6.7, 4.52, 6.45], "O67": [4.15, 0.7, 2.89], "O68": [4.6, 5.9, 4.83], "O69": [1.1, 2.42, 3.57], "O70": [1.18, 7.02, 1.69], "O71": [2.02, 4.62, 0.33], "O72": [8.42, 10.05, 3.61], "O73": [3.07, 8.68, 6.64], "O74": [6.48, 3.74, 9.33], "O75": [4.26, 8.16, 9.1], "O76": [5.04, 10.22, 7.71], "O77": [9.79, 9.53, 1.17], "O78": [8.03, 0.95, 10.65], "O79": [5.19, 0.65, 5.5], "O80": [3.66, 5.06, 2.17], "O81": [6.91, 6.78, 0.01], "O82": [4.58, 10.53, 11.15], "O83": [8.78, 3.42, 7.53], "O84": [1.17, 5.21, 3.82], "O85": [10.11, 3.74, 10.13], "O86": [3.32, 2.5, 9.88], "O87": [9.06, 6.25, 7.04], "O88": [5.36, 1.34, 9.22], "O89": [10.69, 4.52, 6.23], "O90": [0.11, 0.19, 3.27], "O91": [10.96, 1.52, 0.46], "O92": [6.58, 1.87, 3.36], "O93": [1.4, 6.61, 6.29], "O94": [8.47, 5.59, 9.7], "O95": [8.94, 0.54, 5.42], "O96": [8.76, 8.59, 6.32], "O97": [2.52, 6.86, 10.29], "O98": [2.85, 9.69, 1.76], "O99": [2.57, 1.3, 7.43], "O100": [10.47, 8.35, 3.78], "O101": [6.9, 7.16, 8.23], "O102": [4.43, 3.36, 4.22], "O103": [6.62, 4.52, 2.99], "O104": [9.51, 8.24, 9.44], "O105": [2.5, 3.84, 6.05], "O106": [8.4, 7.4, 2.43], "O107": [5.84, 8.25, 6.37], "O108": [10.1, 0.73, 8.36], "O109": [10.76, 3.94, 1.51], "O110": [9.09, 5.32, 3.73], "O111": [4.79, 8.92, 4.29], "Si112": [1.08, 8.97, 11.05]}}, "gap_in_hse06_ev": 5.98, "gap_in_r2scan_ev": 4.72, "levels": [{"charges": "+2/+1", "above_valence_edge_in_hse06_ev": 4.51, "below_conduction_edge_in_hse06_ev": 1.47, "above_valence_edge_in_r2scan_ev": 3.56}, {"charges": "+1/0", "above_valence_edge_in_hse06_ev": 4.04, "below_conduction_edge_in_hse06_ev": 1.94, "above_valence_edge_in_r2scan_ev": 3.21}, {"charges": "0/−1", "above_valence_edge_in_hse06_ev": 5.02, "below_conduction_edge_in_hse06_ev": 0.96, "above_valence_edge_in_r2scan_ev": 4.15, "notes_on_hse06": ["Here the spin changes on the atoms beside the Si, and hardly on the Si itself."]}, {"charges": "−1/−2", "above_valence_edge_in_hse06_ev": 4.35, "below_conduction_edge_in_hse06_ev": 1.63, "above_valence_edge_in_r2scan_ev": 3.64, "notes_on_hse06": ["Here the spin changes on the atoms beside the Si, and hardly on the Si itself."]}, {"charges": "+2/0", "above_valence_edge_in_hse06_ev": 4.27, "below_conduction_edge_in_hse06_ev": 1.71, "above_valence_edge_in_r2scan_ev": 3.38}, {"charges": "0/−2", "above_valence_edge_in_hse06_ev": 4.69, "below_conduction_edge_in_hse06_ev": 1.29, "above_valence_edge_in_r2scan_ev": 3.9}], "vertical_levels": [{"from_charge": "+1", "to_charge": "+2", "above_valence_edge_in_hse06_ev": 2.41, "below_conduction_edge_in_hse06_ev": 3.57}, {"from_charge": "+1", "to_charge": "0", "above_valence_edge_in_hse06_ev": 4.99, "below_conduction_edge_in_hse06_ev": 0.98}, {"from_charge": "0", "to_charge": "+1", "above_valence_edge_in_hse06_ev": 3.07, "below_conduction_edge_in_hse06_ev": 2.91}, {"from_charge": "−1", "to_charge": "0", "above_valence_edge_in_hse06_ev": 4.17, "below_conduction_edge_in_hse06_ev": 1.81}, {"from_charge": "−1", "to_charge": "−2", "above_valence_edge_in_hse06_ev": 6.04, "below_conduction_edge_in_hse06_ev": -0.06, "notes_on_hse06": ["Here it lies within the conduction band."]}, {"from_charge": "−2", "to_charge": "−1", "above_valence_edge_in_hse06_ev": 3.72, "below_conduction_edge_in_hse06_ev": 2.26}], "u_by_charge_in_hse06_ev": {"+1": -0.47, "0": 0.98, "−1": -0.67}, "states_in_hse06": [{"charge": "+2", "unpaired_electrons": 0, "carriers": "on or beside the defect", "lowest_of_the_charges_tried_at_fermi_levels": "below 4.27 eV", "formation_energy_in_r2scan_ev": 2.05, "correction_included_in_hse06_ev": 0.58, "bonds_of_the_added_Si": "O at 1.68, O at 1.76, Hf at 2.78, Hf at 2.97 Å", "new_bonds_between_anions": ["O77–Si112 at 1.76 Å", "O91–Si112 at 1.68 Å"], "unpaired_electrons_tried_in_either_method": [0, 2], "starts": {"HSE06": 2, "r²SCAN": 14}, "largest_force_ev_per_angstrom": 0.043, "relaxed_positions_of_atoms_that_moved_over_0.15_angstrom": {"Al6": [1.22, 1.06, 4.61], "Al13": [9.28, 1.85, 6.46], "Al26": [10.58, 2.13, 2.28], "Hf31": [6.55, 10.66, 10.76], "Hf33": [9.23, 12.34, 9.38], "Hf35": [1.0, 9.15, 2.38], "Hf42": [0.37, 7.15, 10.67], "O44": [2.09, -0.12, 9.46], "O54": [7.38, 1.5, 7.68], "O56": [10.12, 6.12, 0.69], "O57": [0.49, 1.51, 6.16], "O59": [1.1, 8.45, 8.6], "O64": [3.11, 10.73, 4.98], "O70": [1.12, 7.23, 1.65], "O74": [6.64, 3.59, 9.39], "O78": [7.78, 1.09, 10.81], "O85": [9.94, 3.4, 10.05], "O90": [0.08, 0.2, 3.58], "O91": [10.95, 0.93, 0.98], "O95": [8.74, 0.56, 5.46], "O104": [9.4, 8.13, 9.39], "O108": [10.0, 0.97, 7.93], "O109": [10.88, 3.71, 1.3], "Si112": [-0.09, 10.06, 11.03]}}, {"charge": "+1", "unpaired_electrons": 1, "carriers": "on or beside the defect", "formation_energy_in_r2scan_ev": 5.61, "correction_included_in_hse06_ev": 0.23, "bonds_of_the_added_Si": "O at 1.74, Hf at 2.61, Hf at 2.62, Hf at 3.15 Å", "new_bonds_between_anions": ["O77–Si112 at 1.74 Å"], "atoms_with_most_spin": [{"atom": "Si112", "spin": 0.4}, {"atom": "Hf42", "spin": 0.17, "from_the_added_atom_angstrom": 2.6, "bonds": "O at 2.02, O at 2.06, O at 2.12, O at 2.16, O at 2.25, O at 2.54, Si at 2.62, O at 2.78 Å"}], "other_minima": [{"uncorrected_energy_over_this_in_hse06_ev": 0.09, "unpaired_electrons": 1}], "unpaired_electrons_tried_in_either_method": [1, 3], "starts": {"HSE06": 2, "r²SCAN": 14}, "largest_force_ev_per_angstrom": 0.045, "relaxed_positions_of_atoms_that_moved_over_0.15_angstrom": {"Hf33": [9.97, 12.12, 9.99], "Hf35": [1.07, 8.94, 2.42], "Hf42": [0.49, 6.76, 10.67], "O57": [0.53, 1.41, 6.14], "O77": [9.89, 9.43, 1.24], "O78": [7.88, 1.13, 10.73], "O91": [11.04, 1.72, 0.41], "O104": [9.48, 8.0, 9.36], "O108": [10.01, 0.98, 8.07], "Si112": [0.01, 9.33, 10.91]}}, {"charge": "0", "unpaired_electrons": 0, "carriers": "on or beside the defect", "lowest_of_the_charges_tried_at_fermi_levels": "above 4.27 eV and below 4.69 eV", "formation_energy_in_r2scan_ev": 8.81, "bonds_of_the_added_Si": "O at 1.79, Hf at 2.52, Hf at 2.60, Hf at 2.98 Å", "new_bonds_between_anions": ["O77–Si112 at 1.79 Å"], "other_minima": [{"uncorrected_energy_over_this_in_hse06_ev": 0.08, "unpaired_electrons": 0}], "unpaired_electrons_tried_in_either_method": [0, 2], "starts": {"HSE06": 2, "r²SCAN": 21}, "largest_force_ev_per_angstrom": 0.027, "relaxed_positions_of_atoms_that_moved_over_0.15_angstrom": {"Al6": [1.19, 1.04, 4.54], "Al16": [3.55, 0.85, 9.01], "Hf33": [10.04, 12.04, 10.05], "Hf35": [1.1, 8.97, 2.41], "Hf42": [0.42, 6.78, 10.61], "O46": [2.43, 8.43, 3.86], "O51": [11.35, 6.33, 8.58], "O57": [0.57, 1.4, 6.15], "O77": [9.93, 9.44, 1.32], "O78": [7.9, 1.1, 10.72], "O91": [11.08, 1.79, 0.46], "O104": [9.42, 7.91, 9.23], "O108": [10.02, 0.99, 8.08], "Si112": [0.11, 9.26, 10.95]}}, {"charge": "−1", "unpaired_electrons": 1, "carriers": "on or beside the defect", "formation_energy_in_r2scan_ev": 12.97, "correction_included_in_hse06_ev": 0.05, "bonds_of_the_added_Si": "O at 1.81, O at 2.10, Hf at 2.47, Hf at 2.59, Hf at 2.80 Å", "new_bonds_between_anions": ["O91–Si112 at 1.81 Å"], "atoms_with_most_spin": [{"atom": "Hf42", "spin": 0.19, "from_the_added_atom_angstrom": 3.6, "bonds": "O at 2.11, O at 2.14, O at 2.17, O at 2.17, O at 2.23, O at 2.34, O at 2.48 Å"}, {"atom": "Hf30", "spin": 0.18, "from_the_added_atom_angstrom": 2.6, "bonds": "O at 2.07, O at 2.10, O at 2.12, O at 2.13, O at 2.21, O at 2.30, Si at 2.59 Å"}, {"atom": "Hf33", "spin": 0.12, "from_the_added_atom_angstrom": 2.5, "bonds": "O at 1.93, O at 1.99, O at 2.08, O at 2.31, Si at 2.47 Å"}], "other_minima": [{"uncorrected_energy_over_this_in_hse06_ev": -0.32, "unpaired_electrons": 1, "carriers": "some trapped elsewhere in the film"}], "unpaired_electrons_tried_in_either_method": [1], "starts": {"HSE06": 2, "r²SCAN": 13}, "largest_force_ev_per_angstrom": 0.018, "relaxed_positions_of_atoms_that_moved_over_0.15_angstrom": {"Al21": [8.49, 9.06, 2.01], "Hf29": [1.4, 10.37, 7.81], "Hf33": [9.96, 12.08, 9.97], "Hf35": [0.99, 9.15, 2.26], "Hf36": [10.41, 6.76, 2.65], "Hf41": [1.58, 2.98, 10.48], "Hf42": [0.36, 7.37, 10.74], "O44": [2.43, -0.35, 9.23], "O46": [2.23, 8.59, 3.89], "O47": [3.76, 5.58, 7.65], "O50": [1.09, 3.4, 8.52], "O56": [10.15, 6.19, 0.65], "O59": [1.07, 8.46, 8.63], "O70": [1.28, 7.16, 1.71], "O72": [8.59, 10.08, 3.39], "O77": [9.97, 8.96, 1.06], "O78": [7.96, 0.88, 10.83], "O85": [10.02, 3.55, 10.06], "O90": [0.07, 0.21, 3.5], "O91": [10.66, 1.0, 0.89], "O95": [8.72, 0.53, 5.4], "O97": [2.43, 6.98, 10.36], "O98": [2.95, 9.6, 1.85], "O99": [2.44, 1.35, 7.52], "O104": [9.37, 8.18, 9.34], "O108": [9.77, 0.98, 8.02], "O109": [10.85, 3.77, 1.35], "Si112": [1.48, 10.79, 10.74]}}, {"charge": "−2", "unpaired_electrons": 0, "lowest_of_the_charges_tried_at_fermi_levels": "above 4.69 eV", "formation_energy_in_r2scan_ev": 16.61, "correction_included_in_hse06_ev": 0.33, "bonds_of_the_added_Si": "O at 1.84, Hf at 2.65, Hf at 2.67, Hf at 2.95 Å", "new_bonds_between_anions": ["O77–Si112 at 1.84 Å"], "unpaired_electrons_tried_in_either_method": [0], "starts": {"HSE06": 1, "r²SCAN": 9}, "largest_force_ev_per_angstrom": 0.033, "relaxed_positions_of_atoms_that_moved_over_0.15_angstrom": {"Al6": [1.21, 1.02, 4.51], "Al10": [9.49, 4.55, 0.19], "Al12": [7.69, 7.39, 9.61], "Al15": [5.6, 8.54, 8.2], "Al25": [7.45, 3.13, 2.22], "Al26": [10.72, 2.19, 2.14], "Hf30": [3.12, 8.88, -0.21], "Hf31": [6.53, 10.7, 10.7], "Hf33": [10.04, 11.72, 10.11], "Hf35": [1.14, 8.91, 2.32], "Hf39": [2.7, 7.05, 8.16], "Hf41": [1.26, 2.98, 10.64], "Hf42": [0.65, 6.2, 10.8], "O46": [2.47, 8.43, 3.81], "O48": [8.99, 2.26, 2.54], "O51": [11.32, 6.46, 8.56], "O52": [6.68, 9.11, 9.54], "O56": [9.83, 6.15, 0.9], "O57": [0.53, 1.39, 6.09], "O63": [5.47, 2.01, 0.63], "O64": [3.12, 10.71, 4.86], "O70": [1.27, 6.85, 1.77], "O71": [2.19, 4.68, 0.42], "O72": [8.62, 10.12, 3.5], "O75": [4.09, 8.21, 9.01], "O77": [9.99, 9.25, 1.29], "O78": [7.89, 0.9, 10.82], "O82": [4.46, 10.51, 11.05], "O85": [9.73, 3.25, 10.04], "O90": [0.29, 0.17, 3.24], "O96": [8.75, 8.5, 6.14], "O100": [10.68, 8.35, 3.91], "O101": [6.69, 7.05, 8.2], "O103": [6.75, 4.54, 3.08], "O104": [9.07, 8.19, 8.93], "O106": [8.44, 7.49, 2.63], "O108": [10.0, 0.96, 8.06], "O109": [10.9, 3.91, 1.39], "O111": [4.94, 8.96, 4.24], "Si112": [0.09, 8.8, 10.8]}}]}